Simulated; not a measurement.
{"formula": "RbIn5S8", "space_group": "C2/m", "property": "point defect", "of": {"defect": "Sm on In's site", "site": ["In", "4i", 0.2111, 0, 0.8389]}, "method": {"name": "HSE06 supercell at one k-point, with the atoms held where r²SCAN left them after a search in PBEsol, and corrected for its size, with the 4f electrons of Sm held in the core, as many as Sm³⁺ has", "program": "VASP 6.6.1, with our DFT code for the band gap and the permittivities, and pydefect 0.10.1 for the correction", "known_error": "This sort of defect wasn't checked systematically, but donors' levels deeper than 0.1 eV were 0.3 eV from measured ones on average, and anion vacancies' 0.5 eV; any level at which the 4f shell of Sm gains or loses an electron is missing, and so is any charge that needs one."}, "notes": ["The 4f electrons of Sm are held in the core, so any band edge, level or trapping that they would bring is left out.", "An electron that might trap itself beside it wasn't sought. This Sm has no valence electron left to give once the defect's charge is 0, so at +2 the further holes are on the host's atoms. Only the nearest neighbours are listed, so longer bonds may be left out.", "The remaining notes are on the crystal's structure and ground state.", "The gap in r²SCAN is typically 20 to 30% too narrow, by our tests."], "caution": "Some of these results are doubtful; see the notes after them.", "structure": {"cell": {"a": 19.122, "b": 3.883, "c": 9.346, "beta": 103.11}, "sites": [["Rb", "2a", 0, 0, 0], ["In", "2d", 0, 0.5, 0.5], ["In", "4i", 0.1484, 0, 0.4224], ["In", "4i", 0.2111, 0, 0.8389], ["S", "4i", 0.0837, 0, 0.6313], ["S", "4i", 0.2634, 0, 0.3469], ["S", "4i", 0.3345, 0, 0.0209], ["S", "4i", 0.4264, 0, 0.705]], "relaxed_in": "r²SCAN", "starting_structure": "a calculated one from the Materials Project"}, "values": {"host_band_gap_eV": 2.33, "stable_charges": null, "transition_levels": [{"charges": "+2/0", "above_valence_band_eV": null, "below_conduction_band_eV": null}]}, "ground_state": {"method": "r²SCAN", "program": "our DFT code", "energy_above_hull_meV_per_atom": 0, "magnetic_order": "none"}, "notes_on_the_results": {"notes": ["Charges from +2 to −2 were calculated, in a supercell of 56 atoms whose images lie 11.2 Å apart. There, at one mean-value k-point, away from Γ, VASP relaxed 18 defect structures with PBEsol, and then, with r²SCAN, the best at each charge that the defect held. A relaxation stops, often at its first step in the second functional, once it is predicted to gain under 4 meV more in the first or 8 meV in the second, and that gain is counted. One that runs out of steps may have up to 50 meV left. The size correction (after Kumagai and Oba) uses a static permittivity of 16 to 29 by axis. Of three sites it is on the one that is lowest at a charge of 0, by 0.14 and 0.36 eV in PBEsol. Its other charges were started only there, and on another site its levels may differ.", "VASP then ran HSE06 on three of the defect's structures and on the perfect cell, with the atoms held. Those are the states that were stable in r²SCAN or might become so, and the hybrid hasn't tested any other charge. The valence-band top is the perfect cell's highest level, moved by r²SCAN's step from its k-point to the true top, and the gap of 2.3 eV is HSE06's by our DFT code.", "The study in r²SCAN has these doubts. A hole traps itself beside it by 0.22 eV, and in the perfect crystal by 0.22 eV, so the defect hardly binds it, and the energy and levels at a charge of +1 aren't counted. Whether a charge more positive than 0 is stable isn't known, since that turns on an energy that this method can't give. The hybrid ran only on its structures, so a level beside a charge of +1 isn't settled here either.", "As the Fermi level rises through the gap, the defect's charge seems to go from +2 to 0. (+2/0) isn't settled, and came out 0.34 eV above the valence-band top and 1.99 eV below the conduction-band bottom. It takes more than one electron at once (negative U), and there the charge +1 lies 0.28 eV higher. No negative state was found to be stable in the gap.", "Counting from the valence-band top, the study from r²SCAN's energies, in the same gap, has (+2/+1) at 0.12 eV; (+1/0) at 0.22 eV. That study's energy at a charge of +1 isn't plain r²SCAN's, whose self-interaction tends to spread a carrier. The trapped hole's energy is taken from its orbital, as calculated in the same structure without that carrier. Not all of that study's levels are settled.", "At a charge of 0, it has 6 S at 2.72 to 2.86 Å, where In had 6 S at 2.58 to 2.75 Å. At a charge of +2, it has 6 S at 2.63 to 2.89 Å, where In had 6 S at 2.58 to 2.75 Å, and lies 0.5 Å off the site, and 2 S atoms have moved 0.7 to 0.8 Å off their sites, and two S have formed a bond of 2.18 Å."]}, "run_times": {"this_property": ["Our DFT code, r²SCAN single point (14 atoms, 24 k-points): 11 s on 4 vCPUs (Intel Xeon).", "Our DFT code, HSE06 single point with band energies (14 atoms, 36 k-points, bands at 3 k-points): 2.3 min on 16 vCPUs (Intel Xeon).", "Our DFT code, r²SCAN single point with band energies (14 atoms, 60 k-points, bands at 4 k-points): 16 s on 4 vCPUs (Intel Xeon).", "Our DFT code, r²SCAN DFPT Γ-point phonons, permittivity and Born charges with their ground state (14 atoms, 60 k-points, further k-points of its own for the field's response): 54 s on 16 vCPUs (AMD EPYC).", "Our DFT code, r²SCAN DFPT Γ-point phonons with their ground state (14 atoms, 192 k-points): 65 s on 16 vCPUs (AMD EPYC).", "pydefect, finite-size charge corrections, 22 runs: 2 to 4 s each on 4 vCPUs, summing to 52 s.", "Its runs, timed or not, include those on the perfect crystal, and the semilocal search for the defect's structures."]}}